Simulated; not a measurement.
{"formula": "FeS2", "space_group": "Pa-3", "property": "relaxed structure and ground state", "method": {"name": "rVV10", "program": "VASP 6.6.1", "in_general": "The crystal is relaxed with density functional theory in VASP, a plane-wave PAW code, using rVV10, a nonlocal van der Waals functional, with spin. DFT starts from a learned potential's guess (PET-MAD or PET-OMat) where that lies near the starting structure, and from the starting structure too where the guess goes far. A few collinear magnetic orders are tried wherever a moment survives, and the relaxation keeps the starting symmetry unless such an order lowers it. All this is at 0 K, for perfectly ordered crystals, without zero-point energy, spin–orbit coupling or a Hubbard U. VASP gives the energies, forces and stresses, and our own optimiser moves the atoms and the cell, with the stress corrected for the finite cutoff."}, "structure": {"cell": {"a": 5.476}, "sites": [["Fe", "4a", 0, 0, 0], ["S", "8c", 0.3832, 0.3832, 0.3832]], "relaxed_in": "rVV10", "starting_structure": "a measured one from the Crystallography Open Database", "before_relaxation": {"space_group": "Pa-3", "cell": {"a": 5.418}, "sites": [["Fe", "4a", 0, 0, 0], ["S", "8c", 0.3848, 0.3848, 0.3848]]}}, "values": {"volume_Å3_per_atom": 13.68, "density_g_per_cm3": 4.85, "formation_energy_eV_per_atom": -0.543, "band_gap_eV": 0.48, "least_direct_gap_eV": 0.53, "magnetic_order": "none"}, "measured": ["Measured at 295 K: a = 5.418 Å (Zuñiga-Puelles et al., Dalton Transactions, 2019; COD 7700358). The relaxed volume is 3.2% larger. In the measured cell, the relaxed fractional coordinates put every atom within 0.02 Å of its measured place."], "notes_on_the_results": {"notes": ["Relaxed FeS₂: space group Pa-3, 12 atoms in the primitive cell, 13.68 Å³ per atom, 4.85 g/cm³", "Neighbours: Fe has 6 S at 2.28 Å [FeS₆ octahedron, angles 86 to 94°]. S has 1 S at 2.22 Å and 3 Fe at 2.28 Å. The shortest Fe–Fe distance is 3.87 Å.", "Formation energy: −0.543 eV per atom, from ferromagnetic bcc Fe (space group Im-3m) and orthorhombic S₈ (space group Fddd).", "Magnetism: no moments. No lower state came from starting with parallel or opposed spins.", "Band gap (rVV10): 0.48 eV, indirect, from a point near k = (0.45, 0, 0) to Γ. The least direct gap is 0.53 eV, at Γ. Here k is in the reciprocal axes of the conventional cell."]}, "run_times": {"this_calculation": ["VASP, rVV10 single point, 6 runs (12 atoms): from 28 s (54 k-points, light settings) to 3.2 min (128 k-points, spin-polarised, light settings) on 16 vCPUs (AMD EPYC), summing to 7.7 min.", "VASP, rVV10 single point, 3 runs (24 atoms, spin-polarised, light settings): from 5.5 min to 6.6 min (both of those: 64 k-points) on 32 vCPUs, summing to 19 min.", "The learned potential PET-OMat, finite-difference Hessian to precondition DFT's relaxation (12 atoms): 12 s on 4 vCPUs (AMD EPYC).", "VASP, rVV10 relaxation (12 atoms, 54 k-points, 3 steps): 64 s on 16 vCPUs (AMD EPYC).", "VASP, rVV10 single point with band energies (12 atoms, 128 k-points, bands at 85 k-points): 2.6 min on 16 vCPUs (AMD EPYC).", "Together these used 13 vCPU-hours."]}}